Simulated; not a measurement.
{"material": "amorphous SiO₂/largely crystalline HfO₂ with an oxide layer of 50% Nb and 50% Zr", "family": "dipole layers between amorphous silica and largely crystalline hafnia", "design": {"dopant": "Nb", "codopant": "Zr", "share": 50}, "added_cations_1e14_per_cm2": {"Nb": 3.63, "Zr": 3.63}, "method": "Learned potentials made this structure. NEP89 quenched the two films, and PET-MAD relaxed them, and then, with every mass set to 25 u, melted the middle of the stack at 5000 K, held it at 3200 K for 4.5 ps, cooled it to 1400 K in 9 ps and then to 100 K, and relaxed it. r²SCAN at 500 eV (PAW, Γ point, dipole correction) then relaxed it for up to 12 steps, towards 0.12 eV/Å. Atoms tagged 0 stayed where the potentials put them, and those tagged 2 moved as one body. The undoped stacks' and crystalline oxides' values were calculated beforehand in the DFT code, with the same PAW files. A threshold shift is the vacuum step of a blank, which is the same stack with a layer of HfO₂, less this stack's.", "check_against_measurements": "This method missed its check: for six elements, differences between mean shifts were 0.32 V off, where 0.25 was allowed and predicting no change gives 0.44. That supports a large change's direction, and not its size. The other quantities are unchecked. No measured shift was compared for Nb. No measured shift was compared for Zr.", "limits": "There is no silicon channel, gate metal or fixed charge, and the layer was put at the interface by hand. The potentials have no explicit long-range electrostatics. PET-MAD's energies favour large dipoles more than r²SCAN's do, so it probably exaggerates differences between layers. The slab's free faces can set its gap. The melt's height is fixed by an assumed volume for each oxide, which the added thickness mostly repeats.", "note": "This is one small glass. Its step scatters from glass to glass by 0.6 to 1.2 V, depending on the layer, so only the mean of many is a prediction. A state's shares are as the DFT code divides it among the atoms, and another division would give other shares.", "zero_of_the_shifts": "The blank only adds HfO₂ to HfO₂, which should shift nothing, yet its vacuum step lies 0.26 ± 0.05 V from that of the stack with no layer, for an unknown cause. So the zero of these shifts is unsure by about that much, and those from the blank were mostly more negative than the measured ones. This layer's mean shift is negative from the blank and positive from the stack with no layer, so the calculation doesn't show which way it moves a threshold.", "threshold_shift_of_all_cells_V": {"mean": -0.132, "standard_error": 0.067, "cells": 126, "mean_from_the_stack_with_no_layer": 0.133}, "r2SCAN": {"vacuum_step_hafnia_less_silica_eV": -0.415, "slab_gap_eV": 2.628, "highest_filled_state_shares": {"Si": 0.0, "O": 0.94, "Hf": 0.06, "Zr": 0.0, "Nb": 0.0}, "lowest_empty_state_shares": {"Si": 0.02, "O": 0.34, "Hf": 0.04, "Zr": 0.0, "Nb": 0.6}, "threshold_shift_V": -1.677, "largest_force_left_eV_per_angstrom": 0.11, "dopants": {"Nb": {"effective_coordination_number": 4.46, "oxygen_bond_angstrom": 1.916, "share_of_its_oxygens_on_Si": 0.39, "share_of_its_oxygens_on_Hf": 0.44}, "Zr": {"effective_coordination_number": 5.7, "oxygen_bond_angstrom": 2.109, "share_of_its_oxygens_on_Si": 0.14, "share_of_its_oxygens_on_Hf": 0.76}}, "Si_O_Si_bridges": 43, "oxygens_on_one_Si": 10, "O_O_bonds": 0}, "structure_from_the_learned_potentials": {"cell_angstrom": [10.5, 10.5, 29.0], "elements": "Si O Si Si Si O O O O Si O O Si O O O O O Si O O Si O O Si Si O Si O Si O O O O Si O O Si O Si O O O Si Si O Si Si Si O Si O O O Si O O O O O O O O Si O O O O O Si O O O Hf Hf Hf Hf Hf Hf O Hf O Hf O O O O O Hf Hf O O O O Hf O O O Hf O O O O O Hf O O O O Hf Hf Hf Hf O O O O O O O O Hf O Hf O O O Hf O O O O Hf O O O O Hf O Hf O O Hf O O O O Zr O O Nb O O Nb O Zr O O Nb O Nb O O O O O O Zr Zr O", "tags": "11110110001110111110001100100110001001000111100100111100011001000011011112122121111121212221122221111212121121221211221111211221112211222222122211111111111111111111111111", "positions_angstrom": [[8.676, 8.749, 11.651], [2.17, 3.361, 16.885], [5.948, 9.376, 10.976], [2.614, 7.832, 9.206], [8.864, 7.868, 6.177], [10.468, 2.738, 11.838], [1.992, 7.304, 10.609], [5.533, 2.681, 6.514], [7.373, 4.471, 5.874], [2.384, 2.802, 8.73], [2.213, 9.804, 12.338], [9.247, 4.065, 10.065], [5.492, 4.724, 11.62], [10.433, 10.126, 8.405], [5.278, 0.175, 10.313], [9.214, 1.459, 9.655], [8.87, 8.176, 10.144], [3.222, 1.608, 9.498], [7.711, 7.572, 9.195], [9.747, 3.645, 5.226], [7.304, 3.575, 8.319], [9.928, 2.061, 5.606], [0.524, 3.044, 19.309], [9.979, 9.622, 11.967], [4.35, 5.27, 8.634], [6.373, 3.944, 7.025], [3.264, 9.349, 9.287], [0.784, 9.171, 7.393], [3.167, 4.187, 8.515], [1.78, 6.704, 12.114], [1.254, 5.162, 12.083], [6.188, 0.344, 5.496], [8.029, 0.079, 7.341], [1.421, 7.861, 8.079], [0.267, 4.045, 12.771], [2.064, 2.247, 7.267], [4.922, 0.519, 7.848], [4.604, 2.542, 13.577], [10.311, 8.581, 6.256], [8.949, 4.845, 6.007], [3.718, 6.763, 8.714], [6.83, 8.801, 17.948], [3.175, 6.78, 12.913], [8.432, 4.636, 8.832], [4.093, 0.271, 9.208], [1.906, 10.106, 6.71], [2.13, 1.106, 6.133], [10.104, 2.71, 10.254], [5.07, 1.144, 6.348], [5.334, 5.141, 7.366], [3.682, 9.969, 13.009], [4.834, 9.054, 12.18], [7.083, 4.431, 11.794], [7.655, 5.965, 9.34], [7.746, 10.481, 5.735], [3.649, 1.097, 5.55], [9.071, 6.394, 5.502], [5.04, 5.02, 10.107], [4.649, 3.489, 12.229], [9.815, 1.931, 7.235], [0.899, 1.515, 5.135], [7.355, 9.707, 11.694], [9.45, 4.824, 7.564], [9.256, 0.728, 8.174], [8.181, 7.773, 7.662], [7.981, 8.925, 5.296], [2.03, 0.687, 16.408], [6.051, 2.261, 14.213], [8.751, 1.072, 5.018], [0.753, 9.326, 12.936], [6.308, 8.227, 9.821], [1.007, 2.957, 9.51], [9.562, 5.817, 15.832], [7.102, 9.03, 23.553], [5.329, 2.26, 18.859], [8.852, 6.446, 22.454], [5.35, 1.194, 22.451], [3.659, 4.806, 19.878], [5.35, 6.443, 22.455], [8.25, 3.175, 15.877], [7.192, 4.921, 19.879], [5.414, 8.86, 20.045], [8.993, 2.413, 18.766], [6.925, 6.093, 18.073], [1.849, 10.325, 23.922], [5.395, 0.906, 20.332], [0.105, 5.037, 21.974], [8.785, 3.704, 20.272], [0.101, 9.032, 23.553], [1.85, 6.444, 22.458], [0.097, 10.286, 21.969], [1.912, 0.778, 20.251], [1.864, 5.649, 20.244], [3.599, 10.281, 21.967], [0.101, 3.78, 23.555], [7.102, 2.307, 22.163], [1.848, 2.63, 23.979], [5.087, 3.041, 16.824], [7.904, 4.962, 16.682], [3.757, 0.629, 18.261], [8.804, 6.184, 20.36], [8.852, 7.881, 23.98], [8.781, 1.014, 20.256], [5.35, 10.322, 23.924], [7.23, 10.057, 19.762], [0.102, 7.563, 22.163], [4.093, 5.482, 17.955], [3.862, 8.536, 17.893], [8.849, 10.323, 23.928], [3.57, 9.851, 19.905], [8.852, 1.195, 22.453], [3.601, 9.03, 23.552], [0.221, 9.57, 20.029], [1.85, 7.884, 23.982], [5.586, 10.498, 16.052], [5.492, 3.72, 20.185], [7.103, 10.28, 21.968], [3.6, 7.556, 22.166], [5.301, 6.218, 20.27], [0.276, 0.056, 18.324], [8.294, 0.367, 15.702], [6.812, 1.761, 15.967], [0.1, 2.314, 22.16], [1.753, 1.749, 18.357], [7.128, 5.434, 14.781], [7.102, 7.557, 22.164], [8.848, 5.072, 23.925], [7.323, 9.15, 16.088], [8.838, 8.942, 19.916], [6.232, 8.021, 14.802], [5.351, 2.63, 23.978], [3.597, 5.029, 21.972], [10.432, 5.066, 19.788], [3.342, 2.994, 19.12], [7.098, 5.031, 21.97], [3.6, 2.307, 22.164], [5.349, 5.072, 23.927], [3.599, 3.779, 23.555], [8.852, 2.631, 23.981], [1.848, 1.196, 22.45], [9.334, 8.551, 16.326], [5.351, 7.882, 23.978], [7.101, 3.778, 23.553], [1.85, 5.073, 23.934], [7.112, 1.09, 18.195], [1.989, 8.666, 20.051], [9.545, 4.473, 17.895], [5.396, 7.419, 18.588], [3.72, 9.087, 14.418], [9.379, 4.877, 13.008], [0.386, 7.128, 16.712], [0.458, 10.084, 14.297], [10.378, 2.046, 16.982], [7.75, 5.702, 13.095], [0.784, 7.679, 12.963], [0.037, 10.395, 16.213], [8.303, 7.481, 12.63], [1.562, 5.667, 16.261], [4.677, 7.201, 14.036], [0.185, 6.872, 18.475], [3.689, 4.308, 16.375], [4.275, 6.046, 15.35], [1.466, 8.667, 16.445], [0.689, 3.553, 14.228], [5.616, 6.108, 12.61], [3.978, 1.048, 13.211], [3.738, 3.449, 14.625], [0.258, 3.935, 16.12], [3.552, 9.921, 16.489], [7.197, 3.534, 18.289]]}, "structure_after_r2SCAN": {"cell_angstrom": [10.5, 10.5, 29.0], "elements": "Si O Si Si Si O O O O Si O O Si O O O O O Si O O Si O O Si Si O Si O Si O O O O Si O O Si O Si O O O Si Si O Si Si Si O Si O O O Si O O O O O O O O Si O O O O O Si O O O Hf Hf Hf Hf Hf Hf O Hf O Hf O O O O O Hf Hf O O O O Hf O O O Hf O O O O O Hf O O O O Hf Hf Hf Hf O O O O O O O O Hf O Hf O O O Hf O O O O Hf O O O O Hf O Hf O O Hf O O O O Zr O O Nb O O Nb O Zr O O Nb O Nb O O O O O O Zr Zr O", "tags": "11110110001110111110001100100110001001000111100100111100011001000011011112122121111121212221122221111212121121221211221111211221112211222222122211111111111111111111111111", "positions_angstrom": [[8.765, 8.677, 11.614], [2.413, 3.069, 16.767], [6.042, 9.36, 10.921], [2.619, 7.834, 9.2], [8.864, 7.868, 6.177], [10.501, 2.644, 11.795], [2.006, 7.263, 10.582], [5.533, 2.681, 6.514], [7.373, 4.471, 5.874], [2.384, 2.802, 8.73], [2.348, 9.641, 12.232], [9.282, 4.043, 10.044], [5.622, 4.585, 11.542], [10.433, 10.126, 8.405], [5.324, 0.162, 10.3], [9.196, 1.444, 9.646], [8.945, 8.116, 10.103], [3.229, 1.604, 9.495], [7.755, 7.541, 9.187], [9.747, 3.645, 5.226], [7.304, 3.575, 8.319], [9.928, 2.061, 5.606], [0.807, 2.72, 19.169], [10.105, 9.499, 11.918], [4.35, 5.27, 8.634], [6.373, 3.944, 7.025], [3.274, 9.348, 9.281], [0.784, 9.171, 7.393], [3.167, 4.187, 8.515], [1.875, 6.584, 12.058], [1.347, 5.046, 11.967], [6.188, 0.344, 5.496], [8.029, 0.079, 7.341], [1.421, 7.861, 8.079], [0.382, 3.941, 12.705], [2.064, 2.247, 7.267], [4.922, 0.519, 7.848], [4.803, 2.344, 13.452], [10.311, 8.581, 6.256], [8.949, 4.845, 6.007], [3.718, 6.763, 8.714], [7.102, 8.495, 17.803], [3.294, 6.619, 12.808], [8.445, 4.617, 8.835], [4.112, 0.269, 9.22], [1.906, 10.106, 6.71], [2.13, 1.106, 6.133], [10.11, 2.677, 10.232], [5.07, 1.144, 6.348], [5.334, 5.141, 7.366], [3.806, 9.805, 12.922], [4.95, 8.92, 12.078], [7.22, 4.326, 11.696], [7.671, 5.943, 9.338], [7.746, 10.481, 5.735], [3.649, 1.097, 5.55], [9.071, 6.394, 5.502], [5.086, 4.974, 10.073], [4.834, 3.293, 12.103], [9.815, 1.931, 7.235], [0.899, 1.515, 5.135], [7.462, 9.669, 11.631], [9.45, 4.824, 7.564], [9.256, 0.728, 8.174], [8.181, 7.773, 7.662], [7.981, 8.925, 5.296], [2.286, 0.41, 16.333], [6.253, 2.01, 14.055], [8.751, 1.072, 5.018], [0.895, 9.185, 12.857], [6.368, 8.228, 9.761], [1.001, 2.95, 9.479], [9.82, 5.532, 15.735], [7.403, 8.649, 23.42], [5.612, 1.919, 18.726], [9.153, 6.065, 22.321], [5.651, 0.814, 22.318], [3.958, 4.476, 19.763], [5.651, 6.063, 22.322], [8.488, 2.911, 15.698], [7.477, 4.574, 19.751], [5.698, 8.514, 19.92], [9.256, 2.058, 18.63], [7.198, 5.778, 17.96], [2.15, 9.944, 23.789], [5.698, 0.561, 20.191], [0.406, 4.657, 21.841], [9.065, 3.343, 20.128], [0.402, 8.652, 23.42], [2.151, 6.064, 22.325], [0.399, 9.906, 21.836], [2.22, 0.444, 20.123], [2.158, 5.297, 20.106], [3.9, 9.901, 21.834], [0.402, 3.4, 23.422], [7.403, 1.926, 22.03], [2.15, 2.25, 23.846], [5.336, 2.769, 16.684], [8.166, 4.668, 16.564], [4.053, 0.321, 18.148], [9.096, 5.819, 20.222], [9.153, 7.501, 23.848], [9.075, 0.649, 20.121], [5.651, 9.942, 23.791], [7.518, 9.708, 19.629], [0.403, 7.182, 22.03], [4.369, 5.2, 17.836], [4.158, 8.227, 17.754], [9.15, 9.943, 23.795], [3.852, 9.51, 19.778], [9.153, 0.814, 22.32], [3.902, 8.65, 23.419], [0.485, 9.236, 19.891], [2.152, 7.504, 23.849], [5.838, 10.235, 15.923], [5.778, 3.369, 20.046], [7.404, 9.9, 21.835], [3.901, 7.176, 22.033], [5.593, 5.87, 20.141], [0.523, -0.218, 18.223], [8.518, 0.094, 15.561], [7.06, 1.507, 15.794], [0.402, 1.934, 22.027], [2.037, 1.44, 18.254], [7.317, 5.241, 14.714], [7.403, 7.176, 22.031], [9.149, 4.692, 23.792], [7.554, 8.888, 15.95], [9.114, 8.584, 19.781], [6.385, 7.801, 14.66], [5.652, 2.25, 23.844], [3.898, 4.649, 21.839], [10.721, 4.718, 19.652], [3.631, 2.686, 18.974], [7.4, 4.65, 21.836], [3.901, 1.927, 22.031], [5.65, 4.691, 23.794], [3.901, 3.398, 23.422], [9.154, 2.251, 23.848], [2.149, 0.816, 22.317], [9.571, 8.286, 16.188], [5.652, 7.501, 23.845], [7.402, 3.398, 23.42], [2.152, 4.693, 23.801], [7.4, 0.774, 18.058], [2.262, 8.344, 19.895], [9.813, 4.148, 17.764], [5.68, 7.096, 18.465], [3.868, 8.901, 14.31], [9.514, 4.791, 12.965], [0.636, 6.86, 16.587], [0.671, 9.976, 14.202], [10.604, 1.744, 16.832], [7.872, 5.59, 13.024], [0.902, 7.542, 12.952], [0.26, 10.144, 16.124], [8.396, 7.401, 12.573], [1.822, 5.389, 16.157], [4.791, 7.011, 13.962], [0.453, 6.567, 18.345], [3.921, 4.046, 16.284], [4.445, 5.832, 15.263], [1.712, 8.4, 16.32], [0.91, 3.401, 14.101], [5.731, 5.938, 12.557], [4.11, 0.878, 13.109], [3.965, 3.254, 14.51], [0.511, 3.66, 16.022], [3.805, 9.645, 16.397], [7.48, 3.213, 18.139]]}, "run_times": ["melt and quench of 2 cells with the learned potential PET-MAD, 64 runs (170 atoms): 2,002 to 7,638 s each on 4 vCPUs (AMD EPYC, Intel Xeon).", "r²SCAN relaxation, 128 runs (170 atoms): 120 to 1,322 s each on 16 vCPUs (AMD EPYC, Intel Xeon).", "HSE06 single point, 4 runs (170 atoms): 693 to 792 s each on 16 vCPUs (AMD EPYC)."]}